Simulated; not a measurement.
{"formula": "Cu2HgSnTe4", "space_group": "I-42m", "property": "relaxed structure and formation energy", "method": {"name": "r²SCAN+rVV10", "program": "dft", "known_error": "On compounds with a large volume per atom in our tests, it missed measured formation enthalpies by 0.06 eV per atom and volumes by 1.7% on average. Its competing phases and elements may have used one too. Put on one zero, their energies agreed within 0.13 meV per atom in nine of ten, but about one magnetic run in fifty ended in another state."}, "notes": ["A learned potential took the relaxation's first steps, and DFT finished it. No distortion of lower symmetry was looked for, except any that an order of spins or orbitals brings, so the crystal may be unstable against one.", "The values with spin–orbit coupling rest on a further run, with no atom moved. All the others leave it out.", "The hull is built from a list of measured and predicted phases of these elements, in the same method. Most of those were relaxed by a learned potential and then loosely by DFT, which in a few left the potential's cell as it was.", "In our tests the cohesive energies of 22 transition metals missed by 0.4 eV per atom on average, and a compound carries its elements' errors in proportion.", "Our list of phases has no other structure of this formula, so none was compared.", "r²SCAN+rVV10 puts Cu's and Ag's filled d levels too high, so such a compound's gap is typically 0.6 to 1.1 eV too narrow, and can close."], "caution": "Some of these results are doubtful; see the notes after them.", "structure": {"cell": {"a": 6.22, "c": 12.295}, "sites": [["Cu", "4d", 0, 0.5, 0.25], ["Hg", "2a", 0, 0, 0], ["Sn", "2b", 0, 0, 0.5], ["Te", "8i", 0.2476, 0.2476, 0.3574]], "relaxed_in": "r²SCAN+rVV10", "before_relaxation": {"source": "a calculated one from the Materials Project", "space_group": "I-42m", "cell": {"a": 6.306, "c": 12.582}, "sites": [["Cu", "4d", 0, 0.5, 0.25], ["Hg", "2a", 0, 0, 0], ["Sn", "2b", 0, 0, 0.5], ["Te", "8i", 0.2476, 0.2476, 0.3572]]}}, "values": {"formation_energy_eV_per_atom": -0.164, "energy_above_hull_meV_per_atom": 2, "cohesive_energy_eV_per_atom": 2.98, "band_gap_eV": 0.0, "states_at_fermi_level_per_eV_per_atom": 0.03, "unenhanced_sommerfeld_coefficient_mJ_per_K2_per_mol_of_atoms": 0.06, "density_g_per_cm3": 6.68, "volume_Å3_per_atom": 29.73, "magnetic_order": "none", "formation_energy_with_spin_orbit_eV_per_atom": -0.164, "band_gap_with_spin_orbit_eV": 0.0, "states_at_fermi_level_with_spin_orbit_per_eV_per_atom": 0.03, "dimensions_of_bonding": 3, "is_polar": false, "nearest_neighbours_Å": {"Cu–Te": 2.57, "Sn–Te": 2.8, "Hg–Te": 2.83}, "neighbours": {"Cu": "4 Te at 2.57 Å [CuTe₄ tetrahedron, angles 105 to 118°]", "Hg": "4 Te at 2.83 Å [HgTe₄ tetrahedron, angles 103 to 113°]", "Sn": "4 Te at 2.80 Å [SnTe₄ tetrahedron, angles 102 to 113°]", "Te": "2 Cu at 2.57 Å, 1 Sn at 2.80 Å and 1 Hg at 2.83 Å"}, "lowest_mixture_of_other_formulas": [{"formula": "Cu5Sn2Te7", "space_group": "C2", "share_of_atoms": 0.7, "formation_energy_eV_per_atom": -0.16, "structure_is_from": "the Materials Project"}, {"formula": "HgTe", "space_group": "F-43m", "share_of_atoms": 0.25, "formation_energy_eV_per_atom": -0.161, "structure_is_from": "the Materials Project"}, {"formula": "SnTe", "space_group": "Fm-3m", "share_of_atoms": 0.05, "formation_energy_eV_per_atom": -0.283, "structure_is_from": "the Materials Project"}], "energy_above_that_mixture_meV_per_atom": 2}, "measured": ["Measured: density 6.81 g/cm³ (tetragonal, calculated from X-ray cell).", "Measured: density 6.7539 g/cm³ (tetragonal, calculated from lattice parameters, X-ray diffraction).", "Measured: density 6.81 g/cm³ (tetragonal, calculated from lattice parameters, X-ray diffraction)."], "notes_on_the_results": {"notes": ["The states at the Fermi level are averaged over about 0.1 eV. Its bands overlap so little that this average may be what gives it most of them, so they and the Sommerfeld coefficient are only rough.", "Through its 4 Te, Cu shares corners with 4 Cu (Cu–Te–Cu 118°), 4 Hg and 4 Sn. Through its 4 Te, Hg shares corners with 8 Cu and 4 Sn. Through its 4 Te, Sn shares corners with 8 Cu and 4 Hg.", "The formation energy is relative to fcc Cu, solid Hg, grey Sn and trigonal Te.", "The relaxed crystal is itself among the listed phases, one from the Materials Project, and the Materials Project or the COD lists a sample in its space group.", "No lower state came from starting with parallel spins.", "It has no gap, as the valence and conduction bands overlap, by at least 0.09 eV.", "With spin–orbit coupling it has no gap, as the valence and conduction bands overlap by at least 0.19 eV. Without it there is none, as they overlap by at least 0.09 eV. The two overlaps come from different k-points, so a change in them needn't all be the coupling's."]}, "run_times": {"relaxation_and_ground_state": ["r²SCAN+rVV10 single point, 5 runs (8 atoms): from 11 s (147 k-points, light settings) to 56 s (392 k-points) on 4 vCPUs, summing to 2.3 min.", "r²SCAN+rVV10 relaxation (8 atoms, 147 k-points, 5 steps): 12 s on 16 vCPUs (AMD EPYC).", "r²SCAN+rVV10 single point with band energies, 2 runs (8 atoms, 200 k-points): 13 s (bands at 100 k-points) and 22 s (bands at 301 k-points) on 16 vCPUs (AMD EPYC).", "r²SCAN+rVV10 single point with band energies (8 atoms, 200 k-points, bands at 7 k-points): 29 s on 4 vCPUs (Intel Xeon).", "r²SCAN+rVV10 single point with density of states (8 atoms, 75 k-points, 600-point k-mesh for the density of states): 47 s on 4 vCPUs (Intel Xeon).", "r²SCAN+rVV10+SOC single point with density of states (8 atoms, 75 k-points, 600-point k-mesh for the density of states): 70 s on 16 vCPUs (AMD EPYC).", "r²SCAN+rVV10+SOC single point with band energies (8 atoms, 75 k-points, bands at 8 k-points): 16 s on 16 vCPUs (AMD EPYC).", "Together these used 50 vCPU-minutes."]}}